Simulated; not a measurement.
{"formula": "CuInS2", "space_group": "I-42d", "property": "sound speeds, the Debye temperature, and rough estimates of the thermal conductivity", "method": {"name": "Christoffel's equation for sound, starting from the crystal as relaxed in revPBE", "program": "dft", "run_in": "revPBE", "by_quantity": ["Debye temperature, longitudinal speed of sound, transverse speed of sound: revPBE, from the elastic constants"], "in_general": "The elastic constants, from strained cells in the ground state's own method, give the speeds and the Debye temperature. Cahill's model gives the conductivity of a glass, and Slack's formula a rough one for the crystal, with no scattering calculated and the anharmonicity guessed from Poisson's ratio. In our test on 51 measured crystals, with r²SCAN's elastic constants, Slack's was typically off by a factor of 2.6, either way. The ground state's own program gives the stresses. Our own scripts fit the elastic constants to them, and apply the published formulas."}, "structure": {"cell": {"a": 5.627, "c": 11.337}, "sites": [["Cu", "4a", 0, 0, 0], ["In", "4b", 0, 0, 0.5], ["S", "8d", 0.2219, 0.25, 0.125]], "relaxed_in": "revPBE", "starting_structure": "a measured one from the Crystallography Open Database"}, "values": {"longitudinal_sound_speed_of_a_polycrystal_in_km/s": 4.53, "shear_sound_speed_of_a_polycrystal_in_km/s": 2.37, "Debye_mean_of_the_sound_speeds_in_km/s": 2.62, "highest_sound_speed_in_any_direction_in_km/s": 4.86, "lowest_sound_speed_in_any_direction_in_km/s": 1.83, "acoustic_impedance_of_a_polycrystal_in_MRayl": 20.3, "Debye_temperature_from_the_elastic_constants_in_K": 276, "least_lattice_thermal_conductivity_at_300_K_by_Cahill's_model_in_W/(m_K)": 0.61, "lattice_thermal_conductivity_at_300_K_by_Slack's_formula_in_W/(m_K)": null}, "notes_on_the_results": {"notes": ["Sound, from the elastic constants by the DFT code's revPBE: in a polycrystal 4.53 km/s lengthwise and 2.37 in shear, from a bulk modulus of 58.3 GPa, a shear modulus of 25.2 GPa and a density of 4.49 g/cm³. Its acoustic impedance is 20.3 MRayl.", "The three waves' speeds in km/s are 4.17, 2.84 and 2.78 along a; 4.21, 2.84 and 2.84 along c. Over all directions they range from 1.83 to 4.86.", "Debye temperature: 276 K, from a mean speed of 2.62 km/s, which is over the single crystal's directions and weights the slowest waves most.", "Cahill's model gives 0.61 W/(m K) at 300 K for the conductivity that its lattice would have as a glass, which is roughly the least that it could have.", "In revPBE it is a metal, whose electrons carry and scatter heat, so Slack's estimate is left out."]}, "run_times": {"this_calculation": ["revPBE relaxation in a fixed cell for the elastic constants, 4 runs (8 atoms, 12×12×12 k-mesh, 5 steps): 43 to 75 s each on 16 vCPUs, summing to 4.2 min."]}}